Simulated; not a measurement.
{"formula": "Au3AlBi2", "space_group": "Pm", "property": "Bader charges", "method": {"name": "r²SCAN, with Bader's analysis of the density", "program": "our DFT code", "known_error": "In our tests on over 100 crystals, our DFT code's and VASP's mean charges of an element differed by 0.01 e in the median, and by about 0.3 e at most, in perchlorates, where our DFT code's match a calculation with all the electrons."}, "notes": ["Sites are numbered by element in the order of the structure's list, and are given only where an element's atoms differ by 0.05 e or more.", "A Bader charge is not an oxidation state: in a salt it's usually smaller, and in an alloy it also counts how the atoms share the space.", "Our own script averages the atoms' charges, and gives any maximum of the density on a bond between two like atoms of a non-metal or metalloid to those atoms.", "Electrons between the atoms, as in an electride, count as an atom's unless the density has a maximum there.", "The values leave out spin–orbit coupling."], "structure": {"cell": {"a": 4.241, "b": 3.974, "c": 7.862, "beta": 92.34}, "sites": [["Au", "1a", 0, 0, 0], ["Au", "1a", 0.4507, 0, 0.7476], ["Au", "1b", 0.6673, 0.5, 0.5238], ["Al", "1b", 0.0506, 0.5, 0.7789], ["Bi", "1a", 0.1099, 0, 0.3947], ["Bi", "1b", 0.5507, 0.5, 0.1366]], "relaxed_in": "r²SCAN", "starting_structure": "a calculated one from the Alexandria database"}, "values": {"mean_charges_e": {"Au": -0.91, "Al": 1.86, "Bi": 0.44}, "charges_of_unlike_sites_e": {"Au1": -1.02, "Au2": -0.81, "Au3": -0.91, "Bi1": 0.48, "Bi2": 0.4}, "mean_basin_volumes_Å3": {"Au": 24.4, "Al": 7.9, "Bi": 25.6}}, "ground_state": {"method": "r²SCAN", "program": "our DFT code", "energy_above_hull_meV_per_atom": 86, "magnetic_order": "none"}, "notes_on_the_results": {"notes": ["The remaining notes are on the crystal's structure and ground state.", "The crystal's relaxation began in space group P1 with 6 atoms in the primitive cell, and ended within 0.03 Å of the higher symmetry of space group Pm."]}, "run_times": {"this_property": ["Our DFT code, r²SCAN single point with Bader charges (6 atoms, 700 k-points): 54 s on 4 vCPUs (AMD EPYC)."]}}